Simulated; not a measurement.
{"conductor": "Cu (fcc)", "boundary": "Σ11 (332)[1-10] symmetric tilt boundary", "disorientation_deg": 50.5, "guest": "Ag", "series": ["The resistance that guests add to the Σ11 (332)[1-10] symmetric tilt boundary of Cu (fcc)", "The resistance that Ag adds to conductors' grain boundaries"], "method": "Landauer transmission at zero bias between two semi-infinite perfect crystals, from plane-wave PAW DFT in our DFT code, in r²SCAN, PBEsol and LAK (the meta-GGA of Lebeda, Aschebrock and Kümmel), all on one structure. The junction's potential comes from a slab of 142 atoms, with about 15 Å or more of each crystal, k-points that span 38 Å or more, a Gaussian smearing of 0.1 eV and no search for lower electronic states. Each crystal's potential comes from a bulk run of its own. The plane waves fade out smoothly around 450 eV in r²SCAN, 360 eV in PBEsol and 570 eV in LAK. The conductance per area, G, is averaged over the electrons' energies at 300 K, with the atoms at rest, and is summed over 1,165 inequivalent k-points in r²SCAN, which the program refined. With G₁ and G₂ the perfect crystals' ballistic conductances, the specific resistance is 1/G − (1/G₁ + 1/G₂)/2, a formula that takes the arriving electrons' directions to be randomised. 1 fΩ m² is 10⁻¹⁵ Ω m². Those sizes and methods are of the cell with 3.34 guests per nm². The clean boundary has the same cutoffs, in its own repeat.", "structure_found_by": "The clean boundary is flat, ordered and at 0 K. 1,352 trials on interatomic potentials, ranked by the learned potential PET-MAD, proposed its forms. r²SCAN relaxed the best in a periodic bicrystal, whose boundaries are about 12 Å apart, and this is the lowest that ended soundly, or the simplest that ties with it. It was then set between two perfect crystals at r²SCAN's lattice, which were held at the offset of that bicrystal's grains, and r²SCAN relaxed the 25 Å between them again, in a slab with about 7 Å or more of each. At 0.83 guests per nm², a learned potential proposed the guest's sites, r²SCAN relaxed 7 of them, and the lowest sound one was taken. Each denser cell starts from that site in a smaller repeat, with no new search, so it needn't be the lowest form at its coverage, and whether it would form wasn't calculated. Every cell was relaxed as a bicrystal with guests at one of its two boundaries, whose grains could part and slide, and then between perfect crystals as the clean one was. The guests are an ordered array, and not a random one. The dilute guest had no moment over 0.1 μB, so no cell has spin.", "tests": "On 15 ordered grain boundaries in 11 conductors, 25 Å of each crystal in the slab changed the resistance by at most 0.5%. Relaxing a region about 10 Å thicker around each of those boundaries changed its resistance by at most 2%. As a second code, SIESTA with TBtrans repeated 200 of our smaller ordered boundaries in PBEsol, on the same structures and by the same formula. Of those, 95 had a guest, and 183 were drawn at random. It gave no result on 2 more. Our DFT code's whole resistance differed from SIESTA's by a median 1.3%, and by at most 20%. In seven null tests, in which the guest was the host's own atom in a shaken supercell, the resistance came within 1.5% of the clean boundary's, and our margin for a real change is twice that. Without the refined run, what the guests add in the main method moved by a median 0.2% of the clean boundary's resistance, and by at most 3%, in 51 cells of 19 cases. A null test at copper's coherent twin was then 3.6% off, so without that run the margin is 7% at a boundary that reflects under a tenth.", "lab_check": "We found no usable measurement of what a known amount of an impurity adds to a boundary's resistance. On elemental metals' clean boundaries this method missed its lab check, as in earlier studies, since real polycrystals resisted up to several times as much.", "the_dilute_site": {"about": "In r²SCAN, PBEsol and RPBE, on r²SCAN's structures, scaled to each method's lattice, at a fixed length and at 0 K. A negative energy favours the boundary over the guest's lowest site in the bulk. In 20 tests, twice the area moved such an energy by about 0.04 eV on average (3 to 6% of the mean size), and by 0.2 eV at most. The lab check above isn't of these energies.", "sort": "in place of Cu", "distance_from_the_boundary's_plane_A": 1.41, "segregation_energy_eV": {"r²SCAN": -0.47, "PBEsol": -0.45, "RPBE": -0.39}}, "by_coverage": [{"guests_per_nm2": 0.83, "guests'_spacing_along_their_rows_and_between_those_A": [10.1, 11.9], "doubts": ["Some of these results are doubtful; see the notes after them."], "results": {"r²SCAN": {"specific_resistance_fOhm_m2": 0.185, "conductance_per_fOhm_m2": 0.9289, "perfect_crystal's_ballistic_conductance_per_fOhm_m2": 1.12, "percent_of_channels_reflected": 17.2, "program's_estimate_of_the_k_sum's_error_in_the_conductance_percent": 0.4}, "PBEsol": {"specific_resistance_fOhm_m2": 0.185, "conductance_per_fOhm_m2": 0.9294, "perfect_crystal's_ballistic_conductance_per_fOhm_m2": 1.12, "percent_of_channels_reflected": 17.2, "program's_estimate_of_the_k_sum's_error_in_the_conductance_percent": 0.4}, "LAK": {"specific_resistance_fOhm_m2": 0.189, "conductance_per_fOhm_m2": 0.9244, "perfect_crystal's_ballistic_conductance_per_fOhm_m2": 1.12, "percent_of_channels_reflected": 17.5, "program's_estimate_of_the_k_sum's_error_in_the_conductance_percent": 0.5}}, "clean_boundary's_specific_resistance_fOhm_m2": {"r²SCAN": 0.183, "PBEsol": 0.182, "LAK": 0.187}, "added_resistance_fOhm_m2": {"r²SCAN": 0.003, "PBEsol": 0.003, "LAK": 0.002}, "added_as_percent_of_the_clean": {"r²SCAN": 2, "PBEsol": 2, "LAK": 1}, "agreement": "The change is within our margin of 3% in every method.", "in_r²SCAN": {"guest's_neighbours_within_1.25_times_its_shortest_bonds_A": {"Cu": [2.58, 2.58, 2.59, 2.59, 2.64, 2.64, 2.68, 2.68, 2.8, 2.8, 2.87, 2.9, 3.11]}, "widening_over_the_clean_boundary_A": 0.03, "grains'_slide_from_the_start_A": 0.02, "largest_change_in_a_distance_under_3.5_A_from_the_start_A": 0.03, "guest's_Bader_charge_e": -0.12}, "notes_on_the_results": {"doubts": ["In r²SCAN and PBEsol and LAK this cell or the clean one lacks the second, refined self-consistent run, so their difference is less sure."]}}, {"guests_per_nm2": 3.34, "guests'_spacing_along_their_rows_and_between_those_A": [2.5, 11.8], "doubts": ["Some of these results are doubtful; see the notes after them."], "results": {"r²SCAN": {"specific_resistance_fOhm_m2": 0.196, "conductance_per_fOhm_m2": 0.92, "perfect_crystal's_ballistic_conductance_per_fOhm_m2": 1.12, "percent_of_channels_reflected": 18.0, "program's_estimate_of_the_k_sum's_error_in_the_conductance_percent": 0.2}, "PBEsol": {"specific_resistance_fOhm_m2": 0.195, "conductance_per_fOhm_m2": 0.9211, "perfect_crystal's_ballistic_conductance_per_fOhm_m2": 1.12, "percent_of_channels_reflected": 17.9, "program's_estimate_of_the_k_sum's_error_in_the_conductance_percent": 0.2}, "LAK": {"specific_resistance_fOhm_m2": 0.202, "conductance_per_fOhm_m2": 0.9142, "perfect_crystal's_ballistic_conductance_per_fOhm_m2": 1.12, "percent_of_channels_reflected": 18.4, "program's_estimate_of_the_k_sum's_error_in_the_conductance_percent": 0.2}}, "clean_boundary's_specific_resistance_fOhm_m2": {"r²SCAN": 0.183, "PBEsol": 0.182, "LAK": 0.187}, "added_resistance_fOhm_m2": {"r²SCAN": 0.014, "PBEsol": 0.013, "LAK": 0.015}, "added_as_percent_of_the_clean": {"r²SCAN": 7, "PBEsol": 7, "LAK": 8}, "agreement": "All 3 methods with a value have it raise the resistance, by 7% to 8%.", "in_r²SCAN": {"guest's_neighbours_within_1.25_times_its_shortest_bonds_A": {"Ag": [2.53, 2.53], "Cu": [2.65, 2.65, 2.72, 2.72, 2.74, 2.74, 2.84, 2.84, 2.88, 2.93, 3.07]}, "widening_over_the_clean_boundary_A": 0.12, "grains'_slide_from_the_start_A": 0.12, "largest_change_in_a_distance_under_3.5_A_from_the_start_A": 0.13, "guest's_Bader_charge_e": -0.06}, "notes_on_the_results": {"doubts": ["In r²SCAN and PBEsol and LAK this cell or the clean one lacks the second, refined self-consistent run, so their difference is less sure."]}}], "the_boundary": {"about": "In r²SCAN, for the clean boundary in the periodic bicrystal. A bond joins atoms within 3.05 Å. An atom is disturbed if its neighbours lie, as a root mean square, over a tenth of the shortest bond from their places in either grain.", "lattice_constants_A": [3.576, 3.576, 3.576], "energy_J_m2": 0.771, "excess_volume_A3_per_A2": 0.24, "repeat's_area_A2": 30.0, "the_boundary's_plane_is": "a glide plane", "disturbed_atoms_per_nm2": 40.0, "net_bonds_missing_per_nm2": 13.3, "shortest_distances_A": {"bicrystal": {"Cu–Cu": 2.35}, "bulk": {"Cu–Cu": 2.53}}}, "structure_at_3.34_guests_per_nm2": {"guest's_place_among_the_atoms_between_counted_from_0": 27, "repeat_in_the_plane_A": [[2.5284, 0.0, 0.0], [0.0, 11.8591, 0.0]], "lower_crystal": {"fills_the_heights_below_A": -0.261, "vectors_A": [[-2.5284, 0.0, 0.0], [0.0, -11.8591, 0.0], [1.2642, 2.1562, 0.3812]], "atoms_A": [["Cu", 0.0, 8.886, 6.028]]}, "atoms_between_A": [["Cu", 0.0, 9.963, -0.071], ["Cu", 1.265, 0.255, 0.313], ["Cu", 0.001, 2.408, 0.693], ["Cu", 1.265, 4.568, 1.069], ["Cu", 0.001, 6.729, 1.45], ["Cu", 1.265, 8.886, 1.833], ["Cu", 0.001, 11.036, 2.227], ["Cu", 1.265, 1.323, 2.609], ["Cu", 0.001, 3.484, 2.972], ["Cu", 1.265, 5.65, 3.349], ["Cu", 0.001, 7.811, 3.735], ["Cu", 1.266, 9.959, 4.134], ["Cu", 0.001, 0.237, 4.536], ["Cu", 1.266, 2.398, 4.881], ["Cu", 0.002, 4.56, 5.24], ["Cu", 1.266, 6.732, 5.627], ["Cu", 0.002, 8.894, 6.035], ["Cu", 1.266, 11.015, 6.472], ["Cu", 0.002, 1.319, 6.802], ["Cu", 1.266, 3.471, 7.149], ["Cu", 0.002, 5.616, 7.492], ["Cu", 1.266, 7.834, 7.901], ["Cu", 0.002, 9.947, 8.425], ["Cu", 1.266, 0.271, 8.731], ["Cu", 0.002, 2.429, 9.067], ["Cu", 1.266, 4.515, 9.458], ["Cu", 0.002, 6.668, 9.664], ["Ag", 1.266, 8.765, 10.676], ["Cu", 0.002, 11.193, 10.673], ["Cu", 1.266, 1.575, 11.008], ["Cu", 0.002, 3.644, 11.554], ["Cu", 1.267, 5.826, 11.56], ["Cu", 1.267, 11.8, 12.711], ["Cu", 0.002, 9.658, 12.908], ["Cu", 1.267, 7.511, 13.265], ["Cu", 0.002, 5.258, 13.6], ["Cu", 1.267, 3.042, 13.739], ["Cu", 0.002, 1.014, 14.492], ["Cu", 1.267, 10.67, 14.87], ["Cu", 0.003, 8.512, 15.184], ["Cu", 1.267, 6.327, 15.509], ["Cu", 0.003, 4.126, 15.803], ["Cu", 1.267, 2.047, 16.324], ["Cu", 0.003, 11.739, 16.748], ["Cu", 1.267, 9.562, 17.105], ["Cu", 0.003, 7.394, 17.433], ["Cu", 1.267, 5.222, 17.758], ["Cu", 0.002, 3.102, 18.202], ["Cu", 1.267, 0.953, 18.622], ["Cu", 0.003, 10.639, 19.002], ["Cu", 1.267, 8.467, 19.358], ["Cu", 0.003, 6.302, 19.699], ["Cu", 1.267, 4.164, 20.103], ["Cu", 0.002, 2.017, 20.513], ["Cu", 1.266, 11.713, 20.895], ["Cu", 0.002, 9.544, 21.267], ["Cu", 1.267, 7.38, 21.628], ["Cu", 0.002, 5.233, 22.011], ["Cu", 1.266, 3.084, 22.41], ["Cu", 0.002, 0.923, 22.794], ["Cu", 1.266, 10.618, 23.172], ["Cu", 0.002, 8.457, 23.546], ["Cu", 1.266, 6.303, 23.927], ["Cu", 0.002, 4.15, 24.314]], "upper_crystal": {"fills_the_heights_above_A": 24.503, "vectors_A": [[2.5284, 0.0, 0.0], [0.0, 11.8591, 0.0], [-1.2642, -2.1562, 0.3812]], "atoms_A": [["Cu", 0.002, 3.068, 18.213]]}}, "run_times": ["r²SCAN relaxation between two leads, in our DFT code (100 atoms): 18 s on one H200.", "r²SCAN relaxation of a bicrystal and its third vector, in our DFT code, 2 runs (248 atoms): 211 to 489 s each on 32 vCPUs (AMD EPYC 9755, Intel Xeon).", "r²SCAN relaxation between two leads, in our DFT code, in which at least one calculation stopped for want of memory: 1,346 s on 32 vCPUs (AMD EPYC 9755).", "r²SCAN relaxation between two leads, in our DFT code (400 atoms): 1,390 s on 32 vCPUs (AMD EPYC).", "r²SCAN transmission in our DFT code (568 atoms): 1,500 s on one H100.", "PBEsol transmission in our DFT code (568 atoms): 1,413 s on one H100.", "LAK transmission in our DFT code (568 atoms): 4,751 s on one H100.", "r²SCAN transmission in our DFT code, 2 runs (142 atoms): 569 to 3,340 s each on 32 vCPUs (AMD EPYC).", "PBEsol transmission in our DFT code, 2 runs (142 atoms): 1,236 to 2,992 s each on 32 vCPUs (AMD EPYC 9755, Intel Xeon).", "LAK transmission in our DFT code, 2 runs (142 atoms): 1,920 to 2,339 s each on 32 vCPUs (AMD EPYC, Intel Xeon).", "r²SCAN relaxation of a bicrystal and its third vector, in our DFT code, 2 runs (62 atoms): 52 to 63 s each on 16 vCPUs (AMD EPYC, Intel Xeon Platinum 8375C).", "r²SCAN relaxation between two leads, in our DFT code (100 atoms): 19 s on one H100."]}